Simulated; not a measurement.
{"formula": "YNiSn", "space_group": "P-62m", "property": "surface energy and work function", "of": {"face": "(1 1 -2 1)", "terminations": ["2 Ni, with 2 Y at 0.24 Å beneath it as cut", "NiSn, with Y at 0.48 Å beneath it as cut"]}, "method": {"name": "r²SCAN on a slab", "program": "dft", "known_error": "In our r²SCAN tests, work functions were 0.2 eV too low on average and up to 0.7 (37 faces of 16 crystals), and five elements' mean surface energies within 21% of measurement; compounds' are untested."}, "notes": ["The slab has no spin, so any moment that Ni would take up at the face is left out.", "The surface stress is rough: in our test on one face of a metal, it went from 0.8 to 1.9 N/m with the mesh and the thickness.", "The cut breaks 13.4 Y–Sn (3.13 to 3.25 Å), 10.4 Y–Ni (2.95 Å), 7.5 Ni–Sn (2.70 to 2.74 Å) and 3.0 Sn–Sn (3.21 Å) bonds per nm², for the two new faces together.", "The slab's two sides differ, so its energy and stress are their means, and any pair of numbers is in the order of the terminations.", "The slab is bare and stoichiometric. A learned potential (PET-OMat) chose its cut and starting positions, from which r²SCAN relaxed it, with its middle held. A reconstruction may have been missed, and no other thickness was tried.", "The values leave out spin–orbit coupling."], "structure": {"cell": {"a": 7.243, "c": 3.93}, "sites": [["Y", "3f", 0.4078, 0, 0], ["Ni", "1a", 0, 0, 0], ["Ni", "2d", "1/3", "2/3", 0.5], ["Sn", "3g", 0.7442, 0, 0.5]], "relaxed_in": "r²SCAN", "starting_structure": "a calculated one from the Materials Cloud three-dimensional crystals database, as copied in the data set Massive Atomic Diversity", "slab": {"atoms": 36, "thickness_A": 10.7, "surface_cell": {"a": 8.24, "b": 8.24, "gamma": 99.1}}}, "values": {"mean_surface_energy_J_per_m2": 1.19, "work_function_eV": [3.49, 4.19], "mean_tensile_surface_stress_averaged_over_directions_N_per_m": 1.4, "outer_atoms_move_out_from_slab_middle_A": [{"Ni": -0.33}, {"Sn": -0.01, "Ni": -0.2}]}, "ground_state": {"method": "r²SCAN", "program": "dft", "energy_above_hull_meV_per_atom": 25, "magnetic_order": "none"}, "notes_on_the_results": {"notes": ["The remaining notes are on the crystal's structure and ground state.", "The crystal lies 25 meV per atom above another structure of this formula, a measured one (COD 1523634) in space group Pnma."]}, "run_times": {"this_property": ["The learned potential PET-OMat, first guess at the structure, which DFT may not use (9 atoms): 11 s on 4 vCPUs (AMD EPYC).", "The learned potential PET-OMat, screening and relaxations of candidate slabs, 3 runs (at most 112 atoms): from 17 s (1 face) to 3.7 min (10 faces) on 16 vCPUs, summing to 4.7 min.", "r²SCAN relaxation in a fixed cell, 4 runs (cell with vacuum, 5 steps): from 35 s (27 atoms, 25 k-points) to 73 s (36 atoms, 30 k-points) on 16 vCPUs, summing to 3.1 min.", "r²SCAN single point, 5 runs: from 27 s (18 atoms, 112 k-points, cell with vacuum) to 1.8 min (18 atoms, 616 k-points) on 16 vCPUs, summing to 4.3 min.", "r²SCAN single point, 3 runs (9 atoms): from 42 s (1,088 k-points) to 2.8 min (1,232 k-points) on 4 vCPUs (Intel Xeon), summing to 6.2 min.", "Together these used 3.7 vCPU-hours.", "These runs were for 4 cuts of its faces together."]}}